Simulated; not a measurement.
{"formula": "IrTe2Br", "space_group": "R3m", "property": "refractive index and optical absorption", "method": {"name": "r²SCAN with spin–orbit coupling, by independent particles, with the shift that would give HSE06's gap without the coupling, and without excitons, local fields or phonons", "program": "dft", "known_error": "In our tests it missed 15 measured gaps of compounds of Tl, Pb or Bi by 0.4 eV on average, mostly too low, and eight refractive indices were 4% too high."}, "notes": ["Each transition is smeared by 0.1 eV, which limits how well an onset is placed.", "Local fields would lower the index and the absorption most for light polarised perpendicular to its layers. In our tests on four layered semiconductors, that index less the one within the layers was 0.2 to 0.6 too high, so a large birefringence may be half the real one, and a small one many times too small or of the wrong sign.", "The onsets share the error of HSE06's gap. In our tests on nine compounds of Pd, Pt or Ir without moments, none an oxide, fluoride or chloride, HSE06 missed the measured gap by 0.3 eV on average, either way.", "The remaining notes are on the crystal's structure and ground state.", "With spin–orbit coupling a gap in r²SCAN+rVV10 is usually too narrow, so it needn't be nearer the real one than the gap without."], "caution": "The crystal's structure or ground state is in some doubt; see the notes after the results.", "values": {"refractive_index_at_long_wavelengths": 3.34, "electronic_permittivity": 11.1, "refractive_index_at_589_nm": 4.24, "refractive_index_at_589_nm_by_polarisation": {"across c": 4.09, "along c": 4.56}, "birefringence_at_long_wavelengths": 0.331, "birefringence_at_589_nm": 0.474, "abbe_number": null, "onset_of_direct_absorption_at_1_per_μm_eV": 1.57, "onset_above_band_gap_eV": 1.03, "onset_of_direct_absorption_at_10_per_μm_eV": 1.73, "direct_absorption_at_589_nm_per_μm": 26, "efficiency_of_an_ideal_solar_cell_0.5_μm_thick_by_direct_absorption_percent": 6.1}, "structure": {"cell": {"a": 4.047, "c": 25.464}, "sites": [["Ir", "3a", 0, 0, 0], ["Te", "3a", 0, 0, 0.3767], ["Te", "3a", 0, 0, 0.611], ["Br", "3a", 0, 0, 0.4771]], "relaxed_in": "r²SCAN+rVV10", "starting_structure": "a calculated one from the Alexandria database"}, "ground_state": {"method": "r²SCAN+rVV10", "program": "dft", "energy_above_hull_meV_per_atom": 81, "magnetic_order": "none"}, "notes_on_the_results": {"notes": ["Every transition is moved up by 0.45 eV, which without the coupling would make the least direct gap 1.83 eV, as in HSE06. The coupling narrows r²SCAN's least direct gap by 0.26 eV, to 1.12 eV, which the shift makes 1.57 eV. It narrows r²SCAN's band gap by 0.36 eV, and the same change turns the 0.90 eV in HSE06 into 0.53 eV.", "Up to 9 eV, the mean ε₂, smoothed by 0.1 eV, has a peak of 13 at 2.7 eV.", "Light of 589 nm lies above the direct gap, so the index there is the real part of a complex one, which we haven't tested and which can change fast with the wavelength. The mean index doesn't rise from 656 nm to 486, where it is 4.25 and 3.59, so it has no Abbe number.", "Sunlight (AM1.5G) offers 65.6 mA/cm² above the band gap of 0.53 eV, of which a film 500 nm thick on a mirror, with no reflection at its front, absorbs 26.4 by direct transitions. With only the radiative loss of a perfect absorber with that gap, a film's efficiency would be 6.1%. With so indirect a gap a real film also absorbs with a phonon's help, as silicon does, and could be far more efficient.", "Without the coupling, by the same functional and shift, absorption would reach 1 per μm at 1.83 eV, which is 0.93 eV above its band gap of 0.90 eV; at 589 nm the absorption would be 31 per μm and the index 4.68; a film's efficiency would be 10.1%.", "The remaining notes are on the crystal's structure and ground state.", "In r²SCAN+rVV10, a gap as narrow as this crystal's is often half the real one, or less."]}, "run_times": {"this_property": ["r²SCAN single point, 2 runs (4 atoms): 7 s (100 k-points) and 11 s (392 k-points) on 4 vCPUs (Intel Xeon).", "r²SCAN single point with band energies, 4 runs (4 atoms, 242 k-points): from 9 s (bands at 12 k-points) to 23 s (bands at 150 k-points) on 4 vCPUs (Intel Xeon), summing to 55 s.", "HSE06 single point with band energies (4 atoms, 196 k-points, bands at 4 k-points): 32 s on 16 vCPUs (Intel Xeon).", "HSE06 single point (4 atoms, 196 k-points): 18 s on 16 vCPUs (Intel Xeon).", "r²SCAN+SOC single point with band energies (4 atoms, 196 k-points, with a search for the band edges over many further k-points): 16 s on 16 vCPUs (Intel Xeon).", "r²SCAN+SOC single point with independent-particle optics (4 atoms, 392 k-points, 25,088-point k-mesh for the optics, 110 bands): 9.8 min on 16 vCPUs (Intel Xeon).", "r²SCAN single point with independent-particle optics (4 atoms, 392 k-points, 25,088-point k-mesh for the optics, 55 bands): 2.1 min on 16 vCPUs (Intel Xeon).", "r²SCAN single point with independent-particle optics (4 atoms, 338 k-points, 169-point k-mesh for the optics, 55 bands, k·p interpolation between the k-points): 28 s on 4 vCPUs (Intel Xeon).", "Together these used 3.6 vCPU-hours."]}}